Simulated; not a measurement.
{"formula": "LaYCu2O4", "space_group": "P-3m1", "property": "dielectric response", "method": {"name": "r²SCAN perturbation theory, at 0 K", "program": "dft", "known_error": "In our tests against measurements, in r²SCAN, electronic permittivities under 5, in transition metals' compounds, were typically 10% off (4 crystals), and static ones under 20 were 4% off (85, mostly measured at room temperature)."}, "notes": ["Our six compounds of Cu had electronic permittivities 15 to 38% too high.", "The indices and the reflectance, at normal incidence, hold well below the gap and above the vibrations, and the polarisability is by Clausius and Mossotti's relation. A single permittivity is a mean over directions, and the single index and the reflectance follow from the mean electronic permittivity. The principal indices are listed lowest first, and the birefringence is their spread.", "Tensors have x along a and y in the plane of a and b, and a Born tensor is that of the atom at its site's listed position, with a row for each direction of the field. An element's sites are numbered in the structure's order.", "The listed frequencies are harmonic, at Γ and transverse, with each degenerate set given once. Stability away from Γ wasn't calculated.", "The remaining notes are on the crystal's structure and ground state.", "r²SCAN binds monovalent Cu in oxides too weakly against divalent Cu and the metal, by about 0.1 eV for each Cu atom in our test against measurement. So it makes Cu₂O unstable against CuO and Cu, though the real one is stable.", "r²SCAN puts Cu's and Ag's filled d levels too high, so such a compound's gap is typically 0.8 to 1.5 eV too narrow, and can close."], "structure": {"cell": {"a": 3.696, "c": 11.311}, "sites": [["La", "1a", 0, 0, 0], ["Y", "1b", 0, 0, 0.5], ["Cu", "2d", "1/3", "2/3", 0.2571], ["O", "2d", "1/3", "2/3", 0.0979], ["O", "2d", "1/3", "2/3", 0.4162]], "relaxed_in": "r²SCAN", "starting_structure": "a calculated one from the Open Quantum Materials Database"}, "values": {"static_permittivity": 11.7, "electronic_permittivity": 4.63, "ionic_permittivity": 7.12, "refractive_index": 2.15, "principal_refractive_indices": [2.056, 2.196, 2.196], "birefringence": 0.14, "reflectance_below_the_gap": 0.133, "electronic_polarisability_Å3_per_formula_unit": 17.5, "static_permittivity_tensor": [[13.5, 0, 0], [0, 13.5, 0], [0, 0, 8.14]], "electronic_permittivity_tensor": [[4.82, 0, 0], [0, 4.82, 0], [0, 0, 4.23]], "born_charges_e": [{"site": "La", "mean": 4.12, "tensor": [[4.5, 0, 0], [0, 4.5, 0], [0, 0, 3.37]]}, {"site": "Y", "mean": 4.0, "tensor": [[4.3, 0, 0], [0, 4.3, 0], [0, 0, 3.39]]}, {"site": "Cu", "mean": 0.31, "tensor": [[-0.21, 0, 0], [0, -0.21, 0], [0, 0, 1.34]]}, {"site": "O1", "mean": -2.23, "tensor": [[-2.17, 0, 0], [0, -2.17, 0], [0, 0, -2.36]]}, {"site": "O2", "mean": -2.13, "tensor": [[-2.02, 0, 0], [0, -2.02, 0], [0, 0, -2.36]]}], "infrared_active_frequencies_cm-1": [33, 120, 166, 222, 255, 297, 619, 657], "permittivity_that_each_adds": [0.02, 2.03, 0.03, 0.86, 0.23, 3.54, 0.42, 0.0], "other_optical_frequencies_cm-1": [108, 204, 321, 364, 662, 720], "highest_polar_longitudinal_frequency_cm-1": 712}, "ground_state": {"method": "r²SCAN", "program": "dft", "energy_above_hull_meV_per_atom": 55, "magnetic_order": "none"}, "notes_on_the_results": {"notes": ["Of the 7.12 that the ions add to the mean permittivity, 3.54 comes from the vibration at 297 cm⁻¹ (kinetic energy 85% O), 2.03 from that at 120 cm⁻¹ (65% Cu, 21% Y and 14% La) and 0.86 from that at 222 cm⁻¹ (38% Y, 38% Cu, 13% O and 11% La). The polar vibrations' mean frequency, weighted by what each adds and taken over inverse squares, is 187 cm⁻¹. That leaves out those under 120 cm⁻¹, which together add only 0.02.", "The lowest optical vibration's kinetic energy is 39% Y, 38% La and 22% O, and the highest one's 81% O and 19% Cu.", "The structure's symmetry forbids piezoelectricity."]}, "run_times": {"this_property": ["r²SCAN DFPT Γ-point phonons, permittivity and Born charges with their ground state (8 atoms, 144 k-points, further k-points of its own for the field's response): 21 s on 16 vCPUs (AMD EPYC)."]}}